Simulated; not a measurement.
{"formula": "SrBiF6", "space_group": "R-3m", "property": "band gap", "method": {"name": "HSE06, without phonons or spin–orbit coupling", "program": "dft", "known_error": "We have no test on such magnets, and in our tests on 44 magnetic insulators of 3d metals HSE06 missed the measured gap by 0.7 eV on average."}, "notes": ["The least direct gap is taken within one spin.", "Spin–orbit coupling, which is left out, may narrow or close this gap.", "In our tests on 266 insulators with bismuth, it took 0.45 eV off the gap in the median, and up to 1.7.", "HSE06's band edges were sought on its k-mesh, at points where the ground state's bands lie at or near their edges, and where its own levels pointed to a narrower gap. So a place that symmetry doesn't fix is usually taken from those bands, and is only rough.", "HSE06 with spin–orbit coupling isn't set up here for magnets.", "Coordinates of k are in the reciprocal axes of the conventional cell.", "The remaining notes are on the crystal's structure and ground state.", "Without a U, r²SCAN+rVV10 can turn an insulating oxide or halide with moments into a metal.", "r²SCAN+rVV10 can give a metal moments that are too large, or that the real one lacks, and can choose the wrong order."], "caution": "The crystal's structure or ground state is in some doubt; see the notes after the results.", "values": {"band_gap_eV": 0.34, "gap_type": "between opposite spins", "valence_top_at": "near k = (0, 0, 0.8)", "conduction_bottom_at": "Γ", "least_direct_gap_eV": 3.05, "least_direct_gap_at": "Γ", "band_gap_with_spin_orbit_eV": null, "sizes_of_the_largest_moments_within_atomic_spheres_μB": {"Bi": 0.15, "F": 0.12}}, "structure": {"cell": {"a": 7.329, "c": 7.577}, "sites": [["Sr", "3a", 0, 0, 0], ["Bi", "3b", 0, 0, 0.5], ["F", "18h", 0.1259, 0.8741, 0.685]], "relaxed_in": "r²SCAN+rVV10", "starting_structure": "a calculated one from the Alexandria database"}, "ground_state": {"method": "r²SCAN+rVV10", "program": "dft", "energy_above_hull_meV_per_atom": 149, "band_gap_eV": 0.0, "band_gap_with_spin_orbit_eV": 0.0, "magnetic_order": "ferromagnetic", "kind_of_order_is_decided_in_this_method": false}, "notes_on_the_results": {"notes": ["The valence top is in the majority spin, and the conduction bottom in the other.", "The remaining notes are on the crystal's structure and ground state.", "The crystal's relaxation began in space group C2/m with 8 atoms in the primitive cell, and ended within 0.03 Å of the higher symmetry of space group R-3m.", "The crystal's strongest bonds, judged by their lengths, formed layers before its relaxation, and now form a three-dimensional network.", "The magnetic order is undecided, since no order with opposed spins was tried.", "By the formula's charges, its Bi has a partly filled s shell, so in the real crystal those ions may split into two valences, and have no moments. In our tests the lowest forms of BaBiO₃, SrBiO₃ and BiO₂ had two Bi sites and no moments."]}, "run_times": {"this_property": ["HSE06 single point with band energies (8 atoms, 147 k-points, bands at 6 k-points, spin-polarised): 49 s on 16 vCPUs (AMD EPYC)."]}}